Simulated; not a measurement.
{"formula": "Na2LaYF8", "space_group": "I-4m2", "property": "electric field gradients and quadrupole couplings", "method": {"name": "r²SCAN", "program": "dft", "known_error": "In our tests on 74 crystals, 83 quadrupole couplings of various elements lay typically 10% from the measured ones, and within 25% four times in five, though small ones can be far off."}, "notes": ["The gradients are for atoms at rest. Vzz is the tensor's principal value of largest size. A coupling is the size of eQVzz/h, for the isotope's tabulated quadrupole moment Q (Stone, IAEA, INDC(NDS)-0833, 2021). A site's number counts its element's sites in the structure's order.", "The remaining notes are on the crystal's structure and ground state.", "The gap of a halide in r²SCAN is typically 25 to 35% too narrow, by our tests."], "structure": {"cell": {"a": 5.52, "c": 11.04}, "sites": [["Na", "2a", 0, 0, 0], ["Na", "2c", 0, 0.5, 0.25], ["La", "2b", 0, 0, 0.5], ["Y", "2d", 0, 0.5, 0.75], ["F", "16j", 0.2368, 0.2601, 0.6294]], "relaxed_in": "r²SCAN", "starting_structure": "a calculated one from the Alexandria database"}, "values": {"sites": {"Na1": {"Vzz_1e21_V_per_m2": -0.23, "asymmetry": 0.0, "Vzz_axis": "along c", "isotope": "23Na", "quadrupole_coupling_size_MHz": 0.582, "highest_NQR_line_MHz": 0.291}, "Na2": {"Vzz_1e21_V_per_m2": 0.29, "asymmetry": 0.0, "Vzz_axis": "along c", "isotope": "23Na", "quadrupole_coupling_size_MHz": 0.727, "highest_NQR_line_MHz": 0.363}, "La": {"Vzz_1e21_V_per_m2": -3.47, "asymmetry": 0.0, "isotope": "139La", "quadrupole_coupling_size_MHz": 17.3, "highest_NQR_line_MHz": 3.71}, "Y": {"Vzz_1e21_V_per_m2": -0.27, "asymmetry": 0.0}, "F": {"Vzz_1e21_V_per_m2": 2.0, "asymmetry": 0.48}}}, "ground_state": {"method": "r²SCAN", "program": "dft", "energy_above_hull_meV_per_atom": 26, "magnetic_order": "none"}, "run_times": {"this_property": ["r²SCAN single point with electric field gradients (12 atoms, 245 k-points): 24 s on 4 vCPUs (Intel Xeon)."]}}